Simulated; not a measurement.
{"formula": "C6H16Cl2P2Sn", "space_group": "P-1", "property": "refractive index and optical absorption", "method": {"name": "r²SCAN+rVV10 by independent particles, moved to HSE06's gap, without excitons, local fields, phonons or spin–orbit coupling", "program": "dft", "known_error": "In our tests on three crystals of molecules or rare-gas atoms the refractive index was 6 to 9% too high, partly because their relaxed cells are denser than the measured ones."}, "notes": ["The onsets rest on HSE06's gap, which is too narrow in such crystals, and leave out excitons, which lower a real edge and so take back much of that error, or reverse it. In our two tests, that gap lay 0.3 and 0.4 eV above the measured edge of absorption.", "Coordinates of k are in the reciprocal axes of the conventional cell.", "The remaining notes are on the crystal's structure and ground state.", "In a crystal of molecules, the gap in r²SCAN+rVV10 was typically 35 to 45% narrower than by G₀W₀ in our tests."], "values": {"refractive_index_at_long_wavelengths": 1.86, "electronic_permittivity": 3.44, "refractive_index_at_589_nm": 1.91, "refractive_index_at_589_nm_by_polarisation": {"at 46° from b": 1.88, "at 42° from a": 1.9, "at 47° from c": 1.94}, "birefringence_at_long_wavelengths": 0.053, "birefringence_at_589_nm": 0.058, "abbe_number": 23, "onset_of_direct_absorption_at_1_per_μm_eV": 4.35, "onset_above_band_gap_eV": 0.08, "onset_of_direct_absorption_at_10_per_μm_eV": 4.49, "direct_absorption_at_589_nm_per_μm": 0, "efficiency_of_an_ideal_solar_cell_0.5_μm_thick_by_direct_absorption_percent": 0.0}, "structure": {"cell": {"a": 7.326, "b": 7.757, "c": 11.011, "alpha": 74.75, "beta": 80.12, "gamma": 76.86}, "sites": [["Sn", "2i", 0.0157, 0.0495, 0.278], ["C", "2i", 0.0234, 0.4561, 0.7158], ["C", "2i", 0.2597, 0.6389, 0.5083], ["C", "2i", 0.2932, 0.7684, 1.0001], ["C", "2i", 0.3662, 0.5463, 0.7609], ["C", "2i", 0.4311, 0.0558, 0.8082], ["C", "2i", 0.4672, 0.699, 0.7595], ["P", "2i", 0.1618, 0.6332, 0.6715], ["P", "2i", 0.3059, 0.872, 0.8316], ["H", "2i", 0.0023, 0.5831, 0.1811], ["H", "2i", 0.0992, 0.3395, 0.6775], ["H", "2i", 0.1109, 0.4907, 0.3234], ["H", "2i", 0.1461, 0.6949, 0.4487], ["H", "2i", 0.2007, 0.8632, 0.0523], ["H", "2i", 0.2351, 0.6449, 0.02], ["H", "2i", 0.3126, 0.4824, 0.8576], ["H", "2i", 0.3234, 0.5004, 0.4991], ["H", "2i", 0.3454, 0.1562, 0.8585], ["H", "2i", 0.3633, 0.7276, 0.4799], ["H", "2i", 0.4352, 0.7372, 0.0285], ["H", "2i", 0.4101, 0.352, 0.1876], ["H", "2i", 0.4618, 0.4393, 0.7206], ["H", "2i", 0.434, 0.9977, 0.1533], ["H", "2i", 0.4541, 0.116, 0.7069], ["H", "2i", 0.4831, 0.2331, 0.337], ["Cl", "2i", 0.1453, 0.2733, 0.0621], ["Cl", "2i", 0.2257, 0.0976, 0.5209]], "relaxed_in": "r²SCAN+rVV10", "starting_structure": "a measured one from the Crystallography Open Database"}, "ground_state": {"method": "r²SCAN+rVV10", "program": "dft", "energy_above_hull_meV_per_atom": 18, "magnetic_order": "none"}, "notes_on_the_results": {"notes": ["Every transition is moved up by 0.62 eV, which makes the least direct gap 4.32 eV, as in HSE06. The band gap in HSE06 is 4.27 eV, and without phonons nothing is absorbed between the two.", "The transition across r²SCAN+rVV10's least direct gap, at a point near k = (0.11, 0.11, 0), is weak: its Kane energy 2|p|²/m is 0.24 eV, as a mean over polarisations. The first transition at that point whose mean Kane energy is 1 eV or more lies 0.87 eV higher.", "Some polarisation reaches 1 per μm at 4.32 eV, and at 4.50 eV all of them do, a spread of 0.18 eV. The first polarisation lies at 38° from c and the last at 54° from c, 89° apart.", "Up to 11 eV, the mean ε₂, smoothed by 0.1 eV, has peaks of 1.7 at 4.7 eV and 5.4 at 6.3 eV."]}, "run_times": {"this_property": ["HSE06 single point with band energies (54 atoms, 12 k-points, bands at 9 k-points): 21 s on 16 vCPUs (AMD EPYC).", "r²SCAN+rVV10 single point with independent-particle optics (54 atoms, 32 k-points, 8-point k-mesh for the optics, 215 bands, k·p interpolation between the k-points): 33 s on 16 vCPUs (AMD EPYC).", "r²SCAN+rVV10 single point with independent-particle optics (54 atoms, 32 k-points, 1 k-point for the optics, 84 empty bands): 23 s on 16 vCPUs (AMD EPYC).", "Together these used 21 vCPU-minutes."]}}